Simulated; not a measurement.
{"formula": "GaZr2(PO4)3", "space_group": "R-3c", "property": "phonon spectrum", "method": {"name": "harmonic phonons by finite displacements in r²SCAN", "program": "Our DFT code for the forces and phonopy 4.13 for the interpolation, with our own scripts for the force constants and sums", "known_error": "In our tests of r²SCAN, 11 of 136 crystals with a measured structure had an imaginary mode, and in 7 crystals whose lowest mode was at 20i to 73i cm⁻¹, VASP's lay within 9 cm⁻¹ of it."}, "notes": ["The force constants are from frozen waves at 4 distinct wavevectors, on a superlattice that is at least 17 Å across.", "The LO–TO splitting is from Born charges and ε∞ found by perturbation theory in our DFT code with r²SCAN.", "The optical frequencies at Γ are without the shift of the longitudinal modes.", "The zone's boundary is listed only where a wave doubles the cell.", "The dispersion's lines are in the reciprocal axes of the conventional cell, and run from Γ up to the wave that doubles the primitive cell. A point with * is interpolated, which is least sure for the lowest branches, and can make a real mode imaginary. At ζ = 0 the longitudinal modes have their shift for that direction. Only the lowest and the highest modes are listed, and … stands for the rest.", "A negative frequency is an imaginary one.", "Wavevectors q are in the reciprocal axes of the conventional cell.", "The remaining notes are on the crystal's structure and ground state.", "The gap in r²SCAN is typically 20 to 30% too narrow, by our tests."], "caution": "Some of these results are doubtful; see the notes after them.", "structure": {"cell": {"a": 8.8, "c": 23.79}, "sites": [["Ga", "6b", 0, 0, 0], ["Zr", "12c", 0, 0, 0.1486], ["P", "18e", 0.2879, 0, 0.25], ["O", "36f", 0.0255, 0.1977, 0.906], ["O", "36f", 0.0357, 0.2077, 0.1981]], "relaxed_in": "r²SCAN", "starting_structure": "a calculated one from the Materials Project"}, "values": {"has_imaginary_modes": true, "most_imaginary_frequency_cm-1": -57, "most_imaginary_at": "Γ", "highest_frequency_cm-1": 1228, "optical_frequencies_at_gamma_cm-1": [-57, -43, 32, 32, 38, 38, 55, 60, 60, 97, 97, 116, 116, 122, 123, 123, 127, 134, 144, 144, 145, 146, 150, 150, 151, 177, 177, 184, 191, 191, 208, 208, 226, 230, 234, 234, 257, 257, 266, 279, 279, 285, 285, 289, 294, 297, 297, 299, 311, 311, 358, 371, 371, 398, 398, 401, 401, 412, 414, 424, 424, 424, 424, 546, 546, 549, 549, 552, 558, 559, 559, 567, 580, 580, 583, 623, 625, 625, 632, 632, 653, 1002, 1002, 1008, 1008, 1009, 1009, 1013, 1013, 1017, 1022, 1024, 1024, 1027, 1027, 1032, 1052, 1052, 1054, 1054, 1054, 1078, 1184, 1193, 1213], "highest_longitudinal_frequency_at_gamma_cm-1": 1228, "frequencies_at_zone_boundary_cm-1": {"q = (0, 1/2, 1)": [-47, -28, 28, 32, 36, 48, 60, 65, 68, 71, 76, 86, 87, 88, 90, 99, 101, 103, 104, 104, 120, 125, 133, 143, 144, 154, 155, 174, 180, 187, 193, 199, 206, 215, 216, 223, 226, 232, 244, 244, 251, 253, 284, 284, 284, 295, 296, 302, 304, 312, 318, 320, 324, 325, 381, 384, 387, 391, 400, 407, 414, 419, 419, 425, 426, 429, 546, 547, 552, 554, 560, 560, 562, 565, 566, 573, 573, 578, 624, 628, 629, 635, 640, 649, 1003, 1004, 1006, 1006, 1010, 1013, 1013, 1014, 1018, 1021, 1023, 1026, 1030, 1030, 1052, 1053, 1055, 1058, 1060, 1061, 1157, 1194, 1199, 1215], "q = (1/2, 0, 1/2)": [-46, -46, 31, 31, 36, 36, 42, 42, 67, 67, 83, 83, 94, 94, 102, 102, 109, 109, 124, 124, 141, 141, 151, 151, 166, 166, 172, 172, 182, 182, 198, 198, 203, 203, 207, 207, 209, 209, 224, 224, 232, 232, 282, 282, 292, 292, 301, 301, 309, 309, 323, 323, 342, 342, 383, 383, 398, 398, 401, 401, 415, 415, 422, 422, 425, 425, 547, 547, 556, 556, 559, 559, 562, 562, 572, 572, 576, 576, 627, 627, 628, 628, 645, 645, 1004, 1004, 1006, 1006, 1008, 1008, 1014, 1014, 1022, 1022, 1026, 1026, 1030, 1030, 1054, 1054, 1055, 1055, 1062, 1062, 1179, 1179, 1205, 1205], "q = (0, 0, 3/2)": [-26, -26, 32, 32, 32, 32, 67, 67, 73, 73, 73, 73, 96, 96, 96, 96, 121, 121, 125, 125, 125, 125, 140, 140, 174, 174, 174, 174, 180, 180, 190, 190, 210, 210, 210, 210, 219, 219, 219, 219, 236, 236, 289, 289, 289, 289, 291, 291, 303, 303, 303, 303, 384, 384, 384, 384, 392, 392, 413, 413, 413, 413, 419, 419, 427, 427, 552, 552, 552, 552, 556, 556, 567, 567, 567, 567, 575, 575, 629, 629, 629, 629, 644, 644, 1006, 1006, 1006, 1006, 1008, 1008, 1008, 1008, 1017, 1017, 1028, 1028, 1028, 1028, 1053, 1053, 1053, 1053, 1065, 1065, 1169, 1169, 1216, 1216]}, "dispersion_cm-1": {"(ζ, 0, 0)": {"ζ = 0": [-57, -43, 0, 0, 0, 32, 33, 38, 46, 55, 60, 60, 97, 97, 116, 116, 122, 123, 123, 127, 134, "…", 1078, 1178, 1184, 1193, 1213], "ζ = 3/4*": [-43, -20, 32, 33, 35, 42, 55, 60, 63, 65, 76, 82, 86, 88, 102, "…", 1068, 1154, 1191, 1203, 1217], "ζ = 3/2": [-47, -28, 28, 32, 36, 48, 60, 65, 68, 71, 76, 86, 87, 88, 90, "…", 1061, 1157, 1194, 1199, 1215]}, "(ζ, ζ, 0)": {"ζ = 0": [-57, -43, 0, 0, 0, 32, 33, 38, 46, 55, 60, 60, 97, 97, 116, 116, 122, 123, 123, 127, 134, "…", 1078, 1178, 1184, 1193, 1213], "ζ = 1/24*": [-57, -43, 12, 13, 22, 32, 33, 38, 47, 57, 60, 61, 96, 97, 115, "…", 1078, 1178, 1184, 1193, 1213], "ζ = 1/3*": [-45, -35, 31, 33, 35, 38, 43, 53, 62, 65, 70, 73, 82, 95, 101, "…", 1060, 1169, 1192, 1193, 1212], "ζ = 1/2": [-47, -28, 28, 32, 36, 48, 60, 65, 68, 71, 76, 86, 87, 88, 90, "…", 1061, 1157, 1194, 1199, 1215]}, "(0, 0, ζ)": {"ζ = 0": [-43, 0, 0, 0, 32, 32, 38, 38, 55, 60, 60, 80, 97, 97, 116, 116, 122, 123, 123, 127, 134, 144, 144, 146, "…", 1078, 1107, 1193, 1213, 1228], "ζ = 3/4*": [-48, 30, 30, 33, 33, 51, 51, 55, 60, 68, 68, 69, 87, 87, 103, 116, 116, 123, 123, 130, 134, 134, 136, "…", 1072, 1129, 1199, 1203, 1226], "ζ = 3/2": [-26, -26, 32, 32, 32, 32, 67, 67, 73, 73, 73, 73, 96, 96, 96, 96, 121, 121, 125, 125, 125, 125, 140, 140, 174, 174, 174, 174, 180, 180, 190, 190, 210, 210, 210, 210, 219, 219, 219, 219, 236, 236, 289, 289, 289, 289, "…", 1028, 1028, 1028, 1028, 1053, 1053, 1053, 1053, 1065, 1065, 1169, 1169, 1216, 1216]}}, "density_of_states": {"bin_width_cm-1": 100, "percent_of_modes": [12, 16, 15, 10, 7, 11, 6, 0, 0, 0, 19, 2, 2], "percent_imaginary": 1.8}, "mean_frequency_cm-1": null, "zero_point_energy_meV_per_atom": null, "vibrational_entropy_J_per_K_mol_atoms": null, "isochoric_heat_capacity_J_per_K_mol_atoms": null}, "ground_state": {"method": "r²SCAN", "program": "our DFT code", "energy_above_hull_meV_per_atom": 44, "magnetic_order": "none"}, "notes_on_the_results": {"notes": ["There are imaginary modes at 4 of the 4 wavevectors that were calculated. The lowest calculated mode is 57i cm⁻¹ at Γ. It has 72% of its kinetic energy on Ga and 22% on O, and moves the atoms mostly along c. Ga moves furthest. So the crystal would distort at 0 K, unless zero-point motion prevents it. Heat can make such a structure stable, which harmonic phonons can't show.", "The sums over the modes don't count as values, since they need every mode to be real. With every imaginary mode, which is 1.8% of all, taken as a real one of the same size, the sums over the zone give a mean frequency of 464 cm⁻¹, a zero-point energy of 86.2 meV per atom, and at 298 K an entropy of 20.3 and a heat capacity of 16.8 J/(K·mol of atoms). The lowest gap in the spectrum runs from 266 to 278 cm⁻¹."]}, "run_times": {"this_property": ["Our DFT code, r²SCAN single point (36 atoms, 32 k-points): 25 s on 4 vCPUs (AMD EPYC).", "Our DFT code, r²SCAN single point, 85 runs: from 14 s (36 atoms, 32 k-points) to 61 s (72 atoms, 16 k-points) on 16 vCPUs (AMD EPYC), summing to 46 min.", "Our DFT code, r²SCAN DFPT permittivity and Born charges with their ground state (36 atoms, 25 k-points, further k-points of its own for the field's response): 28 s on 16 vCPUs (AMD EPYC).", "phonopy, phonon spectrum and thermal properties from given force constants (36 atoms): 10 s on 4 vCPUs (AMD EPYC).", "phonopy, phonon density of states from given force constants (36 atoms): 5 s on 4 vCPUs (AMD EPYC).", "phonopy, phonon dispersion from given force constants (36 atoms): 2 s on 4 vCPUs (AMD EPYC).", "Together these used 12 vCPU-hours."]}}